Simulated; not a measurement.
{"formula": "Al4SnTe7", "space_group": "Pmn2_1", "property": "relaxed structure and formation energy", "method": {"name": "r²SCAN+rVV10", "program": "our DFT code"}, "notes": ["A learned potential took the relaxation's first steps, and DFT finished it. No distortion of lower symmetry was looked for, except any that an order of spins or orbitals brings, so the crystal may be unstable against one.", "The values with spin–orbit coupling rest on a further run, with no atom moved. All the others leave it out. In our tests on six compounds, our DFT code and VASP differed by 0.01 eV per atom on average in the coupling's effect on the formation energy.", "The hull is built from a list of measured and predicted phases of these elements, in the same method. Most of those were relaxed by a learned potential and then loosely by DFT, which in a few left the potential's cell as it was.", "A label such as Al1 counts that element's sites, in the structure's order.", "The formation energy is relative to fcc Al, grey Sn and trigonal Te.", "Our list of phases has no other structure of this formula, so none was compared.", "The gap in r²SCAN+rVV10 is typically 20 to 30% too narrow, by our tests."], "values": {"formation_energy_eV_per_atom": -0.46, "energy_above_hull_meV_per_atom": 36, "cohesive_energy_eV_per_atom": 3.46, "band_gap_eV": 1.77, "gap_is_direct": false, "least_direct_gap_eV": 1.79, "density_g_per_cm3": 4.57, "volume_Å3_per_atom": 33.92, "magnetic_order": "none", "formation_energy_with_spin_orbit_eV_per_atom": -0.449, "band_gap_with_spin_orbit_eV": 1.68, "least_direct_gap_with_spin_orbit_eV": 1.76, "dimensions_of_bonding": 3, "is_polar": true, "nearest_neighbours_Å": {"Al–Te": 2.56, "Sn–Te": 2.96}, "neighbours": {"Al1 and Al2": "4 Te at 2.56 to 2.67 Å [AlTe₄ tetrahedron, angles 104 to 116°]", "Sn": "3 Te (2 at 2.96 and 1 at 3.05 Å) [SnTe₃ trigonal pyramid]", "Te1 and Te2": "2 Al at 2.64 to 2.66 Å (103° apart) and 1 Sn at 2.96 to 3.05 Å", "Te3": "2 Al at 2.56 Å (104° apart)", "Te4": "3 Al (1 at 2.65, 1 at 2.66 and 1 at 2.67 Å)"}, "lowest_mixture_of_other_formulas": [{"formula": "Al6SnTe10", "space_group": "P3_121", "share_of_atoms": 0.944, "formation_energy_eV_per_atom": -0.508, "structure_is_from": "the Materials Project"}, {"formula": "SnTe", "space_group": "Fm-3m", "share_of_atoms": 0.056, "formation_energy_eV_per_atom": -0.283, "structure_is_from": "the Materials Project"}], "energy_above_that_mixture_meV_per_atom": 36}, "structure": {"cell": {"a": 16.596, "b": 7.197, "c": 6.816}, "sites": [["Al", "4b", 0.1249, 0.161, 0], ["Al", "4b", 0.2472, 0.6788, 0.0067], ["Sn", "2a", 0, 0.4584, 0.5389], ["Te", "2a", 0, 0.3669, 0.1021], ["Te", "4b", 0.1174, 0.1564, 0.6099], ["Te", "4b", 0.1176, 0.8284, 0.1333], ["Te", "4b", 0.2396, 0.674, 0.6154]], "relaxed_in": "r²SCAN+rVV10", "before_relaxation": {"source": "a calculated one from the Alexandria database", "space_group": "Pmn2_1", "cell": {"a": 16.856, "b": 7.338, "c": 6.905}, "sites": [["Al", "4b", 0.1251, 0.1617, 0], ["Al", "4b", 0.247, 0.6792, 0.0078], ["Sn", "2a", 0, 0.4472, 0.5369], ["Te", "2a", 0, 0.3645, 0.0993], ["Te", "4b", 0.119, 0.1544, 0.611], ["Te", "4b", 0.1187, 0.8316, 0.1328], ["Te", "4b", 0.2413, 0.6706, 0.6168]]}}, "notes_on_the_results": {"notes": ["Through its 4 Te, Al1 shares corners with 5 Al (Al–Te–Al 103 to 106°) and 2 Sn. Through its 4 Te, Al2 shares corners with 6 Al (Al–Te–Al 103 to 107°) and 1 Sn. Through its 3 Te, Sn shares corners with 6 Al.", "No moments survive from a start with parallel spins.", "The band gap is indirect, from a point near k = (0, 0.33, 0) to the zone-boundary point k = (0, 0.5, 0.5). The least direct gap lies at the zone-boundary point k = (0, 0.5, 0). Here k is in the reciprocal axes of the conventional cell."], "on_the_method": {"known_error": "On compounds with a large volume per atom in our tests, it missed measured formation enthalpies by 0.06 eV per atom and volumes by 1.7% on average. Its competing phases and elements may have used any of our builds. Put on one zero, their energies agreed within 0.13 meV per atom in nine of ten, but about one magnetic run in fifty ended in another state."}}, "run_times": {"relaxation_and_ground_state": ["The learned potential PET-MAD, first guess at the structure, which DFT may not use (24 atoms): 11 s on 4 vCPUs (AMD EPYC).", "Our DFT code, r²SCAN+rVV10 single point, 2 runs (24 atoms): 15 s (12 k-points, spin-polarised) and 19 s (60 k-points) on 16 vCPUs (AMD EPYC).", "Our DFT code, r²SCAN+rVV10 single point (24 atoms, 8 k-points): 21 s on 4 vCPUs (AMD EPYC).", "Our DFT code, r²SCAN+rVV10 relaxation (24 atoms, 12 k-points, 6 steps): 18 s on 16 vCPUs (AMD EPYC).", "Our DFT code, r²SCAN+rVV10 single point with band energies, 2 runs (24 atoms, 18 k-points): 34 s (bands at 38 k-points) and 35 s (bands at 37 k-points) on 16 vCPUs (AMD EPYC).", "Our DFT code, r²SCAN+rVV10+SOC single point with band energies (24 atoms, 8 k-points, bands at 13 k-points): 54 s on 16 vCPUs (AMD EPYC).", "Together these used 49 vCPU-minutes."]}}